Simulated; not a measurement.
{"formula": "WTeS", "space_group": "F-43m", "property": "optical response and colour of a metal", "method": {"name": "r²SCAN", "program": "dft", "known_error": "In our tests on 21 metals, its reflectance near 633 nm missed the measured one by 4 percentage points in the median, but by 19 to 28 in copper, TiN and AuAl₂, and in an earlier test by 38 in VN."}, "notes": ["The spectrum is that of independent particles, without local fields or spin–orbit coupling. The free electrons' damping isn't calculated, but taken as 0.1 eV. The transitions between bands are smeared by 0.1 eV, and their lifetimes, which would smooth peaks and dips, are left out.", "A reflectance is a flat surface's at normal incidence, and the colour is that of its mirror reflection in daylight. They and ε are means over polarisations. The film is free-standing and has that mean ε, and the sunlight is AM1.5G. The sphere is far smaller than the wavelength, and a value for a range is a mean over photon energy. The dip is the lowest clear local minimum from 390 to 750 nm, and its place is only rough.", "These are the figures of the magnetic order that is given, and can change much with that order. The plasma energy and colour can be far off if the moments are false.", "The lowest plasmon is taken as the first energy at which ε₁ rises through zero with an ε₂ under 2, or under 5 if that zero is sharp. The strongest peak of energy loss can lie far higher. Over 8 eV ε₁ often grazes zero, so the plasmon can be many eV wide, and another zero could have counted. Its energy hasn't been tested against measurement."], "caution": "The crystal's structure or ground state is in some doubt; see the notes after the results.", "values": {"unscreened_plasma_energy_of_free_electrons_eV": 2.04, "lowest_plasmon_eV": 20.91, "interband_onset_eV": null, "reflectance_percent": {"450 nm": 31, "550 nm": 31, "633 nm": 26, "650 nm": 24}, "permittivity_at_633_nm": {"ε1": 7.2, "ε2": 4.9}, "dip_in_reflectance": {"wavelength_nm": 660, "reflectance_percent": 23}, "interband_ε2": {"0.5 eV": 32, "0.75 eV": 20, "1 eV": 4.6, "1.25 eV": 11, "1.5 eV": 11, "2 eV": 5.3, "3 eV": 7.6, "5 eV": 9.4}, "colour_CIELAB": {"L*": 62, "a*": -7, "b*": 0, "C*": 7}, "sunlight_absorbed_by_an_opaque_piece_percent": 64, "daylight_through_a_10_nm_film_percent": 50, "absorption_of_a_small_sphere_in_water_um2_per_um3": {"400 to 700 nm": 10, "700 to 1350 nm": 7.9}, "mean_interband_ε2_from_800_to_2500_nm": 14}, "structure": {"cell": {"a": 10.289}, "sites": [["W", "16e", 0.0973, 0.0973, 0.0973], ["Te", "16e", 0.3708, 0.3708, 0.3708], ["S", "16e", 0.8714, 0.8714, 0.8714]], "relaxed_in": "r²SCAN", "starting_structure": "a calculated one from the Alexandria database"}, "ground_state": {"method": "r²SCAN", "program": "dft", "energy_above_hull_meV_per_atom": 78, "magnetic_order": "ferromagnetic"}, "notes_on_the_results": {"notes": ["The mean ε₁ first rises through zero at 0.97 eV, but with an ε₂ of 6.0 that is too damped to count as a plasmon. The lowest zero that is sharp, or has little loss, is the plasmon at 20.91 eV.", "Up to 8 eV, the mean ε₂ of the transitions between bands has local peaks of 11 at 1.5 eV, 9.3 at 2.4 eV, 16 at 3.9 eV and 12 at 6.7 eV. It is already over 1 at 0.3 eV, the lowest energy that is looked at, so no onset is given. A clear window, in which it stays under 1 just above the plasmon, is looked for only where the plasmon lies under 5 eV.", "Between 0.5 and 5 eV, a small sphere of it in water absorbs with its most prominent peak at 0.95 eV, where its cross-section for each volume is 13 μm² per μm³ and ε is −0.93 + 6.6i. By 5 eV that cross-section has risen further, to 36. The sphere's plasmon needs ε₁ near −3.5 and a small ε₂.", "The remaining notes are on the crystal's structure and ground state.", "DFT often gives a metal weak moments that the real one lacks, so this one's may not be real.", "The moments vanish in a run with spin–orbit coupling, so the magnetic order that is given may exist only without it."]}, "run_times": {"this_property": ["r²SCAN single point with independent-particle optics (12 atoms, 7×7×7 k-mesh, 171 bands, k·p interpolation between the k-points, spin-polarised): 2.4 min on 4 vCPUs (AMD EPYC)."]}}